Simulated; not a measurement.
{"formula": "MgNiGeO4", "space_group": "Imma", "property": "refractive index and optical absorption", "method": {"name": "r²SCAN+U by independent particles, moved to HSE06's gap, without excitons, local fields, phonons or spin–orbit coupling", "program": "dft", "known_error": "We have no test on magnets, and in our tests on 54 other crystals with direct gaps over 1.2 eV, it missed the refractive index measured below the gap by 3% on average."}, "notes": ["In a magnet one shift for all transitions is crude, and those within an ion's own shell, which colour many such crystals, are missing.", "The onsets share the error of HSE06's gap. In our tests on 44 magnetic insulators of 3d metals, HSE06 missed the measured gap, mostly an edge of absorption, by 0.7 eV on average, and was usually too wide.", "The remaining notes are on the crystal's structure and ground state.", "In our tests on oxides of divalent Mn or Ni, the gap in r²SCAN with a U was mostly too narrow, by up to 1.8 eV.", "r²SCAN+U can choose the wrong magnetic order, or give one to a crystal that really has none."], "values": {"refractive_index_at_long_wavelengths": 1.85, "electronic_permittivity": 3.43, "refractive_index_at_589_nm": 1.88, "refractive_index_at_589_nm_by_polarisation": {"along a": 1.86, "along b": 1.89, "along c": 1.88}, "birefringence_at_long_wavelengths": 0.023, "birefringence_at_589_nm": 0.024, "abbe_number": 44, "onset_of_direct_absorption_at_1_per_μm_eV": 5.08, "onset_above_band_gap_eV": 1.47, "onset_of_direct_absorption_at_10_per_μm_eV": 5.64, "direct_absorption_at_589_nm_per_μm": 0, "efficiency_of_an_ideal_solar_cell_0.5_μm_thick_by_direct_absorption_percent": 0.0}, "structure": {"cell": {"a": 5.875, "b": 5.848, "c": 8.395}, "sites": [["Mg", "4e", 0, 0.25, 0.6369], ["Ni", "4c", 0.25, 0.25, 0.25], ["Ge", "4a", 0, 0, 0], ["O", "8h", 0, 0.0118, 0.2198], ["O", "8i", 0.2218, 0.25, 0.0016]], "relaxed_in": "r²SCAN+U (U = 2.4 eV on Ni)", "starting_structure": "a guess, made by putting other elements into a known structure and scaling its cell"}, "ground_state": {"method": "r²SCAN+U", "program": "dft", "energy_above_hull_meV_per_atom": 43, "magnetic_order": "antiferromagnetic"}, "notes_on_the_results": {"notes": ["Every transition is moved up by 1.06 eV, which makes the least direct gap 3.62 eV, as in HSE06. That is also its band gap.", "The transition across r²SCAN+U's least direct gap is forbidden or nearly so: its Kane energy 2|p|²/m is under 0.01 eV. The first transition at that point whose mean Kane energy is 1 eV or more lies 1.67 eV higher.", "Direct absorption that is under 1 per μm, but can still matter in a thick piece, begins at the least direct gap of 3.62 eV.", "Some polarisation reaches 1 per μm at 5.05 eV, and at 5.20 eV all of them do, a spread of 0.15 eV. By axis, it is first reached at 5.05 eV along a, 5.14 eV along b and 5.20 eV along c.", "Up to 11 eV, the mean ε₂, smoothed by 0.1 eV, has peaks of 1.7 at 5.8 eV, 2.8 at 7.8 eV and 3.1 at 10.0 eV.", "The remaining notes are on the crystal's structure and ground state.", "The crystal lies 43 meV per atom above another structure of this formula, one from Alexandria in space group Imma too but with its atoms arranged differently."]}, "run_times": {"this_property": ["HSE06 single point with band energies (28 atoms, 24 k-points, bands at 2 k-points, spin-polarised): 36 s on 16 vCPUs (AMD EPYC).", "r²SCAN+U single point with independent-particle optics (28 atoms, 150 k-points, 75-point k-mesh for the optics, 222 bands, k·p interpolation between the k-points, spin-polarised): 83 s on 16 vCPUs (AMD EPYC).", "r²SCAN+U single point with independent-particle optics (28 atoms, 150 k-points, 1 k-point for the optics, 60 empty bands, spin-polarised): 57 s on 16 vCPUs (AMD EPYC).", "Together these used 47 vCPU-minutes."]}}